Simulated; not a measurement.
{"formula": "Ca3ScPd4", "space_group": "P4/mmm", "property": "Bader charges", "method": {"name": "r²SCAN, with Bader's analysis of the density", "program": "our DFT code", "known_error": "In our tests on over 100 crystals, our DFT code's and VASP's mean charges of an element differed by 0.01 e in the median, and by about 0.3 e at most, in perchlorates, where our DFT code's match a calculation with all the electrons."}, "notes": ["Sites are numbered by element in the order of the structure's list, and are given only where an element's atoms differ by 0.05 e or more.", "A Bader charge is not an oxidation state: in a salt it's usually smaller, and in an alloy it also counts how the atoms share the space.", "Our own script averages the atoms' charges, and gives any maximum of the density on a bond between two like atoms of a non-metal or metalloid to those atoms.", "Electrons between the atoms, as in an electride, count as an atom's unless the density has a maximum there."], "structure": {"cell": {"a": 3.405, "c": 14.192}, "sites": [["Ca", "1a", 0, 0, 0], ["Ca", "2g", 0, 0, 0.2547], ["Sc", "1b", 0, 0, 0.5], ["Pd", "2h", 0.5, 0.5, 0.1281], ["Pd", "2h", 0.5, 0.5, 0.3961]], "relaxed_in": "r²SCAN", "starting_structure": "a calculated one from the Alexandria database"}, "values": {"mean_charges_e": {"Ca": 1.33, "Sc": 1.61, "Pd": -1.4}, "charges_of_unlike_sites_e": {"Pd1": -1.37, "Pd2": -1.43}, "mean_basin_volumes_Å3": {"Ca": 13.5, "Sc": 11.0, "Pd": 28.2}}, "ground_state": {"method": "r²SCAN", "program": "our DFT code", "energy_above_hull_meV_per_atom": 10, "magnetic_order": "none"}, "run_times": {"this_property": ["Our DFT code, r²SCAN single point with Bader charges (8 atoms, 600 k-points): 19 s on 4 vCPUs (AMD EPYC)."]}}